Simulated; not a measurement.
{"formula": "Hg3As2Br2", "space_group": "P-1", "property": "spin–orbit splittings at the band edges", "method": {"name": "r²SCAN with spin–orbit coupling", "program": "dft", "known_error": "In our tests on 11 semiconductors with no atom heavier than tellurium, r²SCAN's split-off energies were typically 5% under the measured ones (in Carrier and Wei, arXiv:cond-mat/0403409), while its gaps are usually too narrow, and its spin splittings have had only one test against measurement (Sakano et al., arXiv:1205.3005)."}, "notes": ["The bands, and so the gap, were made self-consistent with spin–orbit coupling, with no atom moved.", "The crystal has an inversion, which with time reversal keeps every level twofold, so no band's spins are split.", "Coordinates of k are in the reciprocal axes of the conventional cell.", "The remaining notes are on the crystal's structure and ground state.", "Without spin–orbit coupling, a narrow gap in r²SCAN+rVV10 of a compound of Sb, Te, Hg or Tl can be too wide as well as too narrow."], "caution": "The crystal's structure or ground state is in some doubt; see the notes after the results.", "structure": {"cell": {"a": 4.299, "b": 6.108, "c": 8.595, "alpha": 121.47, "beta": 86.99, "gamma": 92.7}, "sites": [["Hg", "1a", 0, 0, 0], ["Hg", "2i", 0.2033, 0.6496, 0.3551], ["As", "2i", 0.1691, 0.5461, -0.0997], ["Br", "2i", 0.5123, 0.8619, 0.6519]], "relaxed_in": "r²SCAN+rVV10", "starting_structure": "a calculated one from the Alexandria database"}, "values": {"r²SCAN_gap_without_the_coupling_eV": 1.04, "r²SCAN_gap_with_the_coupling_eV": 1.04, "valence_top_at": "near k = (0.15, 0.43, −0.15)", "conduction_bottom_at": "zone-boundary point k = (0.5, 0, 0.5)", "valence_spin_splitting_meV": 0, "valence_spin_splitting_coefficient_α_eV_Å": 0, "conduction_spin_splitting_meV": 0, "conduction_spin_splitting_coefficient_α_eV_Å": 0}, "ground_state": {"method": "r²SCAN+rVV10", "program": "dft", "energy_above_hull_meV_per_atom": 26, "magnetic_order": "none"}, "notes_on_the_results": {"notes": ["Without the coupling, neither edge is a threefold level that lies clear of the other bands, so no split-off energy is given.", "The remaining notes are on the crystal's structure and ground state.", "The crystal's relaxation moved far from the starting structure."]}, "run_times": {"this_property": ["r²SCAN single point, 2 runs (7 atoms): 10 s (60 k-points) and 31 s (200 k-points) on 4 vCPUs (Intel Xeon).", "r²SCAN single point with band energies (7 atoms, 60 k-points, bands at 180 k-points): 7 s on 16 vCPUs (AMD EPYC).", "r²SCAN single point with band energies, 3 runs (7 atoms, 60 k-points): from 11 s (bands at 15 k-points) to 18 s (bands at 30 k-points) on 4 vCPUs (Intel Xeon), summing to 43 s.", "r²SCAN+SOC single point with band energies (7 atoms, 60 k-points, with a search for the band edges over many further k-points): 11 s on 16 vCPUs (Intel Xeon).", "Together these used 10 vCPU-minutes."]}}